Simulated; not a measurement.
{"formula": "YNi", "space_group": "Pnma", "property": "relaxed structure and ground state", "method": {"name": "revPBE+D3", "program": "dft", "in_general": "The crystal is relaxed with density functional theory in a plane-wave PAW code, using revPBE+D3, with spin. That is revPBE, a GGA functional, with the D3(BJ) correction for dispersion forces. DFT starts from a learned potential's guess (PET-MAD or PET-OMat) where that lies near the starting structure, and from the starting structure too where the guess goes far. A few collinear magnetic orders are tried wherever a moment survives, and the relaxation keeps the starting symmetry unless such an order lowers it. All this is at 0 K, for perfectly ordered crystals, without zero-point energy, spin–orbit coupling or a Hubbard U."}, "values": {"volume_Å3_per_atom": 19.26, "density_g_per_cm3": 6.36, "formation_energy_eV_per_atom": -0.398, "band_gap_eV": 0.0, "magnetic_order": "none"}, "structure": {"cell": {"a": 6.906, "b": 4.169, "c": 5.351}, "sites": [["Y", "4c", 0.1797, 0.25, 0.1331], ["Ni", "4c", 0.0374, 0.25, 0.6295]], "relaxed_in": "revPBE+D3", "starting_structure": "a measured one from the Crystallography Open Database", "before_relaxation": {"space_group": "Pnma", "cell": {"a": 7.156, "b": 4.124, "c": 5.515}, "sites": [["Y", "4c", 0.1798, 0.25, 0.1325], ["Ni", "4c", 0.0357, 0.25, 0.6233]]}}, "measured": ["Measured at an unlisted temperature: a = 7.156 Å, b = 4.124 Å and c = 5.515 Å (Klepp and Parthé, Acta Crystallographica B 36, 3093, 1980; COD 2106095). The relaxed volume is 5.3% smaller. In the measured cell, the relaxed fractional coordinates put every atom within 0.04 Å of its measured place."], "notes_on_the_results": {"notes": ["Relaxed YNi: space group Pnma, 8 atoms in the primitive cell, 19.26 Å³ per atom, 6.36 g/cm³", "Neighbours: Y has 7 Ni at 2.83 to 2.87 Å and 8 Y (4 at 3.53, 2 at 3.54 and 2 at 3.67 Å). Ni has 2 Ni at 2.56 Å (109° apart) and 7 Y at 2.83 to 2.87 Å.", "Formation energy: −0.398 eV per atom, from hcp Y (space group P6_3/mmc) and ferromagnetic fcc Ni (space group Fm-3m).", "Magnetism: no moments. No lower state came from starting with parallel or opposed spins.", "Band gap (revPBE+D3): none, so it is a metal. The density of states at the Fermi level, averaged over about 0.1 eV, is 0.76 per eV per atom."]}, "run_times": {"this_calculation": ["revPBE+D3 single point, 10 runs (8 atoms): from 7 s (224 k-points, light settings) to 22 s (224 k-points, spin-polarised, light settings) on 4 vCPUs (Intel Xeon), summing to 2.5 min.", "revPBE+D3 single point, 2 runs (16 atoms, 128 k-points, spin-polarised, light settings): 18 to 23 s each on 16 vCPUs (AMD EPYC).", "revPBE+D3 relaxation (8 atoms, 240 k-points, 6 steps): 19 s on 4 vCPUs (Intel Xeon).", "revPBE+D3 single point with band energies (8 atoms, 280 k-points, bands at 256 k-points): 14 s on 4 vCPUs (Intel Xeon).", "s-dftd3, D3 dispersion energies at several volumes (8 atoms): 2 s on 4 vCPUs (AMD EPYC).", "Together these used 23 vCPU-minutes."]}}